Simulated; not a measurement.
{"formula": "MgPtZn2", "space_group": "Pnma", "property": "plasma frequency and Fermi velocity", "method": {"name": "r²SCAN", "program": "The DFT code and BoltzTraP2 26.3.1", "known_error": "In our tests on 28 metals, its plasma frequencies missed the measured ones by 13% in the median and were mostly too high, most of all in the magnets Fe and FeSn, at 1.7 and 2.6 times the measured."}, "notes": ["BoltzTraP2 interpolated the bands from 2313 irreducible k-points. The sums over the Fermi surface are at 300 K, without spin–orbit coupling. The plasma frequency is Drude's, unscreened. All electrons are taken to have one mean free path λ, which isn't calculated. Correlations that make electrons heavier are left out."], "caution": "The crystal's structure or ground state is in some doubt; see the notes after the results.", "values": {"plasma_frequency_eV": 4.89, "rms_fermi_velocity_1e5_m_per_s": 6.44, "resistivity_times_mean_free_path_1e-16_ohm_m2": 14.2, "lowest_plasma_frequency_eV": 4.66, "highest_plasma_frequency_eV": 5.2, "resistivity_times_mean_free_path_along_best_axis_1e-16_ohm_m2": 12.6, "resistivity_times_mean_free_path_along_worst_axis_1e-16_ohm_m2": 15.3}, "structure": {"cell": {"a": 7.006, "b": 7.757, "c": 4.952}, "sites": [["Mg", "4c", 0.0235, 0.25, 0.1073], ["Pt", "4c", 0.3695, 0.25, 0.8927], ["Zn", "8d", 0.168, 0.0501, 0.6006]], "relaxed_in": "r²SCAN", "starting_structure": "a calculated one from the Alexandria database"}, "ground_state": {"method": "r²SCAN", "program": "dft", "energy_above_hull_meV_per_atom": 23, "magnetic_order": "none"}, "notes_on_the_results": {"notes": ["The plasma frequency is 5.20 eV along b, 4.78 along a and 4.66 along c, with a root mean square of 4.89. On their own k-mesh, these sums have 0.37 states per eV and atom at the Fermi level.", "The resistivity times λ is 12.6 × 10⁻¹⁶ Ω m² along b, 14.9 along a and 15.3 along c, with a harmonic mean of 14.2.", "The remaining notes are on the crystal's structure and ground state.", "Another structure of this formula, one from OQMD in space group I4/mmm, lies 19 meV per atom below the crystal."]}, "run_times": {"this_property": ["r²SCAN single point with band energies, 10 runs (16 atoms, 200 k-points): from 17 s (bands at 60 k-points) to 70 s (bands at 1,157 k-points) on 16 vCPUs (Intel Xeon), summing to 7.4 min.", "BoltzTraP2, band interpolation and Boltzmann transport, 5 runs (16 atoms, 6 bands): from 4 s (60 irreducible k-points) to 36 s (2,313 irreducible k-points) on 4 vCPUs (AMD EPYC), summing to 60 s.", "Together these used 2.0 vCPU-hours."]}}